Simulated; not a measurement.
{"formula": "Sr3Pd2Ag9", "space_group": "Immm", "property": "orbital make-up of the electronic states", "method": {"name": "r²SCAN, with Löwdin's projections of the states", "program": "our DFT code", "known_error": "In our tests on 61 crystals, our DFT code and VASP agreed within 0.05 eV on a centre and 1 point on a share nine times in ten, but another choice of orbitals often changes a share by 10 to 60% of itself, and typically moves a centre by 0.1 eV, or by 0.3 for an early metal's d and 0.7 for a metal's p."}, "notes": ["Our DFT code projects the states on free atoms' orbitals, made orthogonal by Löwdin's method, and our own script averages over energy, so counts and shares are approximate.", "A shell's centre is the mean energy of the middle 80% of its filled states, over all its element's atoms, and its marks are the means around their 10% and 90% points. Its count includes its share of the bonds, so a formally empty shell has one too.", "Energies are from the Fermi level, and states are counted down to −12 eV. A shell may have gaps between its marks, so its centre is a mean and needn't be a level. Weight in a distant band can pull a mark far out, and the centre too.", "Densities of states are of both spins, and are converged to about 5%, except beside narrow peaks and in dips. Those at the Fermi level are averaged over about 0.1 eV, so beside a steep edge they take in its tail.", "The empty d shell of Sr is projected on for the shares, and not for the counts.", "The d shell of Sr is wide enough to take in part of the neighbours' states, so its weight at the Fermi level can be too high."], "caution": "Some of these results are doubtful; see the notes after them.", "structure": {"cell": {"a": 4.612, "b": 10.006, "c": 13.35}, "sites": [["Sr", "2a", 0, 0, 0], ["Sr", "4i", 0, 0, 0.3157], ["Pd", "4h", 0, 0.1973, 0.5], ["Ag", "2d", 0.5, 0, 0.5], ["Ag", "8l", 0, 0.275, 0.119], ["Ag", "8l", 0, 0.3588, 0.3263]], "relaxed_in": "r²SCAN", "starting_structure": "a calculated one from the Alexandria database"}, "values": {"filled_shells": {"Pd 4d": {"electrons_per_atom": 9.6, "centre_eV": -2.29, "lower_mark_eV": -4.3, "upper_mark_eV": -1.6}, "Ag 4d": {"electrons_per_atom": 9.9, "centre_eV": -4.81, "lower_mark_eV": -5.7, "upper_mark_eV": -3.6}}, "states_at_the_fermi_level_per_eV_per_atom": 0.35, "mean_states_per_eV_per_atom_in_ranges_from_the_fermi_level": {"−1.5 to 0 eV": 0.31, "−0.3 to 0 eV": 0.37, "0 to 0.3 eV": 0.36, "0 to 1.5 eV": 0.4}, "shares_at_the_fermi_level_percent": {"Sr 4d": 30, "Pd 4d": 9, "Ag 4d": 7, "the rest": 54}, "states_at_the_fermi_level_per_eV_per_atom_of_its_element": {"Sr 4d": 0.49, "Pd 4d": 0.22, "Ag 4d": 0.037}}, "ground_state": {"method": "r²SCAN", "program": "our DFT code", "energy_above_hull_meV_per_atom": 46, "magnetic_order": "none"}, "notes_on_the_results": {"notes": ["Within 1.5 eV of the Fermi level the density of states, per eV and atom and averaged over about 0.1 eV, is highest (0.49) at +1.45 eV. Within 1.5 eV of the Fermi level it is lowest (0.24) at −1.05 eV.", "The rest of the states lies in shells that aren't named, such as most elements' outer s, or in no orbital, as between the atoms. At the Fermi level it is so large that the named shells are a poor description. Most metals' empty p shells aren't projected on, so their neighbours' counts and shares take in part of that weight."]}, "run_times": {"this_property": ["Our DFT code, r²SCAN single point with density of states, 2 runs (14 atoms, 9×9×9 k-mesh, 16×16×16 k-mesh for the density of states): 3.0 to 4.6 min each on 16 vCPUs (Intel Xeon).", "Of these, the runs added for the analysis of the shells (methods run: r²SCAN) used 47 vCPU-minutes.", "Of these, the runs added for the analysis of the Fermi level (methods run: r²SCAN) used 73 vCPU-minutes.", "A calculation may also rest on runs that weren't added for it."]}}